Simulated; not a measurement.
{"formula": "La4CuO7", "space_group": "C2/m", "property": "altermagnetism and spin splitting", "method": {"name": "r²SCAN", "program": "dft", "known_error": "Its classing of a given order agreed with a second analysis for all 137 antiferromagnets in our tests, so it is as sure as the calculated order and structure."}, "notes": ["The remaining notes are on the crystal's structure and ground state.", "r²SCAN can choose the wrong magnetic order, or give one to a crystal that really has none."], "caution": "The crystal's structure or ground state is in some doubt; see the notes after the results.", "structure": {"cell": {"a": 13.371, "b": 4.047, "c": 9.22, "beta": 133.11}, "sites": [["La", "4i", 0.2551, 0, 0.8481], ["La", "4i", 0.4176, 0, 0.6185], ["Cu", "2a", 0, 0, 0], ["O", "2b", 0, 0.5, 0], ["O", "4i", 0.0823, 0, 0.8941], ["O", "4i", 0.2046, 0, 0.5559], ["O", "4i", 0.3669, 0, 0.2988]], "relaxed_in": "r²SCAN", "starting_structure": "a calculated one, made by putting other elements into a structure from the Materials Project or the Crystallography Open Database and relaxing it with the learned potential PET-OMat"}, "values": {"is_altermagnet": false, "largest_spin_moment_within_a_sphere_μB": 0.45}, "ground_state": {"method": "r²SCAN", "program": "dft", "energy_above_hull_meV_per_atom": 0, "magnetic_order": "antiferromagnetic"}, "notes_on_the_results": {"notes": ["In the calculated order, spins are opposed in all of the Cu–Cu pairs at 4.05 Å. The real crystal's pattern can be another.", "It isn't an altermagnet, since a translation takes one spin's atoms to the other's, which makes the two spins' bands the same at every k-point. None of the orders that were searched is one.", "The remaining notes are on the crystal's structure and ground state.", "Without a U, the gap in r²SCAN of a compound with moments on an open d shell can be several times too narrow."]}}